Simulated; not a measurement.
{"formula": "KYbO2", "space_group": "P6_3/mmc", "property": "magnetic ground state among collinear orders", "method": {"name": "r²SCAN", "program": "dft", "known_error": "On compounds of Ce, Yb and the actinides in our tests, it told rightly whether a magnet has a net moment or is an antiferromagnet in 29 of 41, and gave moments to 30 of 43 that have no magnetic order. Its competing phases and elements may have used any of our builds. Put on one zero, their energies agreed within 0.13 meV per atom in nine of ten, but about one magnetic run in fifty ended in another state."}, "notes": ["The moments are spins alone, and a site's is that within a sphere whose radius is about 0.4 of its atom's shortest bond.", "The values with spin–orbit coupling rest on a further run, with no atom moved and the spins started along c. All the others leave it out.", "r²SCAN binds trivalent Yb too weakly, by about 0.6 eV for each Yb atom beyond its usual error, and divalent YbCl₂ by 0.4, in our tests against measurement. It also puts Yb's filled 4f levels too high, which narrows the gap of a compound of divalent Yb or closes it.", "Beside the open 4f shell of trivalent Ce, Eu or Yb, the gap in r²SCAN usually opens at the 4f levels, and was 4 to 8 times too narrow in our tests on five oxides.", "With spin–orbit coupling a gap in r²SCAN is usually too narrow, so it needn't be nearer the real one than the gap without."], "caution": "Some of these results are doubtful; see the notes after them.", "values": {"magnetic_order": "ferromagnetic", "kind_of_order_is_decided_in_this_method": false, "net_moment_μB_per_formula_unit": 1.0, "magnetisation_T": 0.19, "site_moments_μB": {"Yb": 0.91, "O": 0.04}, "with_spin_orbit": {"sizes_of_spin_moments_μB": {"Yb": 0.84}, "net_spin_moment_μB_per_formula_unit": 0.92}, "without_it_on_the_same_k_points": {"sizes_of_spin_moments_μB": {"Yb": 0.91}, "net_spin_moment_μB_per_formula_unit": 1.0}, "list_of_orders": [{"order": "spins opposed in none of the Yb–Yb pairs at 3.39 Å, none at 5.88 Å and all at 6.16 Å", "energy_meV_per_magnetic_atom": -0.1}, {"order": "spins opposed in none of the Yb–Yb pairs at 3.39 Å, none at 5.88 Å and half at 6.16 Å", "energy_meV_per_magnetic_atom": 0.0}, {"order": "parallel spins", "energy_meV_per_magnetic_atom": 0}, {"order": "spins opposed in 2/3 of the Yb–Yb pairs at 3.39 Å, 2/3 at 5.88 Å and all at 6.16 Å", "energy_meV_per_magnetic_atom": 0.3}]}, "measured": ["Measured on KYbO2 (R-3m): saturation moment per atom 0.3675 μB (powder, 0.54 K, pulsed-field magnetization)."], "structure": {"cell": {"a": 3.394, "c": 12.323}, "sites": [["K", "2c", "1/3", "2/3", 0.25], ["Yb", "2a", 0, 0, 0], ["O", "4f", "1/3", "2/3", 0.5918]], "relaxed_in": "r²SCAN", "starting_structure": "a guess, made by putting other elements into another crystal's structure, and relaxing or resizing it with learned potentials"}, "ground_state": {"method": "r²SCAN", "program": "dft", "energy_above_hull_meV_per_atom": 0}, "notes_on_the_results": {"notes": ["By their coarse meshes of k-points, the list's energies can be several meV off.", "The lowest orders that were compared lie within 1 meV per magnetic atom of each other, so in this method the crystal would order only below about 10 K, if at all, unless other pairs of spins couple more strongly.", "The magnetic order is undecided, since the lowest states are too close to rank with confidence. One of them has opposed spins and no net moment, and the values are for another.", "No state is clearly lower than this one, of those found from nine collinear starts. The list's distances and energies, per Yb, are from rougher runs with fewer k-points, on the structure relaxed from parallel spins. With the full k-points, and relaxed only where that promised a gain, the best other state lies 0.1 meV per Yb lower. That is so slight that parallel spins are shown by convention. In the rougher runs, an opposed order at +0.3 meV per Yb has a gap in r²SCAN that is 0.17 eV wider than parallel spins'. The list leaves out further states, from +0.3 up."]}}